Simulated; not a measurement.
{"formula": "TiNiSn", "space_group": "F-43m", "property": "Seebeck coefficient against doping and temperature", "of": {"carriers": "electrons"}, "method": {"name": "Boltzmann equation at a constant relaxation time, on r²SCAN's bands with spin–orbit coupling", "program": "The DFT code and BoltzTraP2 26.3.1", "known_error": "In our tests on 18 doped crystals with gaps under 1 eV in r²SCAN, it missed 76 measured coefficients by 24 μV/K in the median, and nine in ten by under 100."}, "notes": ["BoltzTraP2 interpolated the bands from 162 k-points that symmetry leaves distinct, and misses further points near the edges by about 2 meV.", "In an intermetallic compound of a transition metal, HSE06 can make the gap far too wide.", "The undoped values hang on the gap, and the coefficient above all on the assumption that electrons and holes have the same relaxation time. At 300 K they hold only for a perfect crystal, since a real one's defects can outnumber so few carriers. At 300 K the coefficient can be tens of μV/K off, since the sums count no state over 18 kT from the Fermi level.", "Each mass is that of one parabolic band with as many electrons and the same conductivity or Seebeck coefficient. Those are of the electrons alone, and count the undoped crystal's own among them.", "While one sign of carrier conducts, the coefficient depends on how the relaxation time changes with energy, and not on its length. The second set of values has scattering in proportion to the density of states, which in doped crystals missed measurements by more, nearly always falling short, and sometimes had the wrong sign.", "Doping only moves the Fermi level in the static crystal's bands, which is crude at 10²¹ per cm³. Phonon drag and polarons are left out, and whether the crystal can be so doped or so heated isn't calculated.", "The remaining notes are on the crystal's structure and ground state.", "In an intermetallic compound, boride, carbide or silicide of a transition metal, the gap in r²SCAN can be too wide as well as too narrow."], "caution": "Some of these results are doubtful; see the notes after them.", "values": {"net_doping_per_cm3": [1e+18, 1e+19, 1e+20, 1e+21], "seebeck_coefficient_microvolt_per_K": {"300 K": [-592, -394, -204, -64], "600 K": [-219, -449, -289, -118], "900 K": [-67, -146, -311, -159]}, "seebeck_coefficient_with_scattering_by_density_of_states_microvolt_per_K": {"300 K": [-543, -346, -160, -35], "600 K": [-358, -415, -237, -73], "900 K": [-197, -240, -270, -105]}, "conductivity_over_relaxation_time_1e18_per_ohm_m_s": {"300 K": [0.032, 0.32, 3.2, 29], "600 K": [0.11, 0.32, 3.0, 27], "900 K": [1.0, 1.1, 2.9, 26]}, "undoped_seebeck_coefficient_microvolt_per_K": {"300 K": -215, "600 K": -95, "900 K": -58}, "undoped_seebeck_coefficient_with_scattering_by_density_of_states_microvolt_per_K": {"300 K": -591, "600 K": -288, "900 K": -191}, "undoped_conductivity_over_relaxation_time_1e18_per_ohm_m_s": {"300 K": 0.0002, "600 K": 0.1, "900 K": 0.99}, "undoped_carriers_of_each_sign_per_cm3": {"300 K": 3900000000000000.0, "600 K": 2e+18, "900 K": 2.1e+19}, "fermi_level_above_the_conduction_band_bottom_eV": {"300 K": [-0.11, -0.05, 0.02, 0.16], "600 K": [-0.24, -0.16, -0.04, 0.14], "900 K": [-0.24, -0.22, -0.11, 0.11]}, "conductivity_mass_in_electron_masses": {"300 K": [0.89, 0.89, 0.89, 0.98], "600 K": [0.94, 0.94, 0.95, 1.0], "900 K": [1.0, 1.0, 1.0, 1.1]}, "seebeck_mass_in_electron_masses": {"300 K": [2.1, 2.1, 2.1, 2.2], "600 K": [2.2, 2.2, 2.2, 2.2], "900 K": [2.2, 2.2, 2.2, 2.2]}, "highest_power_factor_over_relaxation_time_1e10_W_per_m_K2_s": {"300 K": 15, "600 K": 39, "900 K": 65}, "doping_at_that_power_factor_per_cm3": {"300 K": 3e+20, "600 K": 7e+20, "900 K": 1e+21}, "seebeck_coefficient_at_that_power_factor_microvolt_per_K": {"300 K": -135, "600 K": -142, "900 K": -159}, "gap_of_these_bands_eV": 0.54}, "structure": {"cell": {"a": 5.905}, "sites": [["Ti", "4a", 0, 0, 0], ["Ni", "4c", 0.25, 0.25, 0.25], ["Sn", "4b", 0.5, 0.5, 0.5]], "relaxed_in": "r²SCAN", "starting_structure": "a calculated one from the Materials Project"}, "ground_state": {"method": "r²SCAN", "program": "dft", "energy_above_hull_meV_per_atom": 0, "magnetic_order": "none"}, "notes_on_the_results": {"notes": ["The undoped crystal's own electrons and holes change the coefficient by 10 μV/K or more up to 10¹⁹ per cm³ at 600 K and up to 10²⁰ at 900 K, and the second set's often at heavier doping and lower temperature too. Those values hang on the gap, and on giving electrons and holes the same relaxation time. HSE06 gives these bands a gap of 0.60 eV.", "The bands have a gap of 0.54 eV, against a gap of 0.54 eV without spin–orbit coupling.", "Within 0.3 eV of their bottom, the conduction bands have minima at X (3 valleys). Valleys with a barrier of under 15 meV between them count as one.", "The highest power factor is sought among the dopings of 10¹⁷ to 10²¹ per cm³ that give the coefficient the carriers' own sign, and leave the Fermi level within 0.5 eV of the gap. At 900 K it is still rising at one of those limits.", "The remaining notes are on the crystal's structure and ground state.", "Learned potentials relaxed some other structures of this formula and put them higher, and DFT didn't calculate them, so one may still be lower."]}, "run_times": {"this_property": ["r²SCAN+SOC single point with band energies, 3 runs (3 atoms, 7×7×7 k-mesh): from 11 s (bands at 65 k-points) to 20 s (bands at 102 k-points) on 4 vCPUs, summing to 45 s.", "BoltzTraP2, band interpolation and Boltzmann transport (3 atoms, 10 bands, 162 irreducible k-points): 10 s on 4 vCPUs (AMD EPYC).", "BoltzTraP2, band interpolation and search for valleys (3 atoms, 10 bands, 162 irreducible k-points): 4 s on 4 vCPUs (AMD EPYC).", "Together these used 3.9 vCPU-minutes."]}}